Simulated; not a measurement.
{"formula": "CaMn(SeO4)2", "space_group": "R-3", "property": "refractive index and optical absorption", "method": {"name": "r²SCAN+U by independent particles, moved to HSE06's gap, without excitons, local fields, phonons or spin–orbit coupling", "program": "dft", "known_error": "We have no test on magnets, and in our tests on 54 other crystals with direct gaps over 1.2 eV, it missed the refractive index measured below the gap by 3% on average."}, "notes": ["In a magnet one shift for all transitions is crude, and those within an ion's own shell, which colour many such crystals, are missing.", "The onsets share the error of HSE06's gap. In our tests on eight chalcogenides of divalent manganese, HSE06 missed the measured gap by 0.3 eV on average, and was about 1 eV too narrow in the one oxide.", "The remaining notes are on the crystal's structure and ground state.", "In our tests on oxides of divalent Mn or Ni, the gap in r²SCAN with a U was mostly too narrow, by up to 1.8 eV.", "r²SCAN+U can choose the wrong magnetic order, or give one to a crystal that really has none."], "caution": "The crystal's structure or ground state is in some doubt; see the notes after the results.", "structure": {"cell": {"a": 4.966, "c": 21.238}, "sites": [["Ca", "3a", 0, 0, 0], ["Mn", "3b", 0, 0, 0.5], ["Se", "6c", 0, 0, 0.2509], ["O", "6c", 0, 0, 0.3283], ["O", "18f", -0.0181, 0.3084, 0.2284]], "relaxed_in": "r²SCAN+U (U = 1.7 eV on Mn)", "starting_structure": "a guess, made by putting other elements into a known structure and scaling its cell"}, "values": {"refractive_index_at_long_wavelengths": 1.82, "electronic_permittivity": 3.31, "refractive_index_at_589_nm": 1.85, "refractive_index_at_589_nm_by_polarisation": {"across c": 1.86, "along c": 1.82}, "birefringence_at_long_wavelengths": 0.039, "birefringence_at_589_nm": 0.042, "abbe_number": 44, "onset_of_direct_absorption_at_1_per_μm_eV": 4.93, "onset_above_band_gap_eV": 1.02, "onset_of_direct_absorption_at_10_per_μm_eV": 5.63, "direct_absorption_at_589_nm_per_μm": 0, "efficiency_of_an_ideal_solar_cell_0.5_μm_thick_by_direct_absorption_percent": 0.0}, "ground_state": {"method": "r²SCAN+U", "program": "dft", "energy_above_hull_meV_per_atom": 125, "magnetic_order": "ferromagnetic", "kind_of_order_is_decided_in_this_method": false}, "notes_on_the_results": {"notes": ["Every transition is moved up by 1.10 eV, which makes the least direct gap 4.12 eV, as in HSE06. The band gap in HSE06 is 3.91 eV, and without phonons nothing is absorbed between the two.", "The transition across r²SCAN+U's least direct gap, at Γ, is forbidden or nearly so: its Kane energy 2|p|²/m is under 0.01 eV. The first transition at that point whose mean Kane energy is 1 eV or more lies 1.63 eV higher.", "Direct absorption that is under 1 per μm, but can still matter in a thick piece, begins at the least direct gap of 4.12 eV.", "The polarisations' onsets lie close together: their spread, from where one reaches 1 per μm to where all do, is 0.05 eV.", "Up to 11 eV, the mean ε₂, smoothed by 0.1 eV, has peaks of 0.89 at 5.8 eV and 4.4 at 8.8 eV.", "The remaining notes are on the crystal's structure and ground state.", "The magnetic order is undecided, since the lowest states are too close to rank with confidence.", "The gap depends on the order: in r²SCAN+U and on the same k-points, another state, with opposed spins and no net moment, has a gap that is 0.13 eV wider."]}, "run_times": {"this_property": ["HSE06 single point with band energies (12 atoms, 49 k-points, bands at 3 k-points, spin-polarised): 24 s on 16 vCPUs (AMD EPYC).", "r²SCAN+U single point with independent-particle optics (12 atoms, 256 k-points, 100 bands, k·p interpolation between the k-points, spin-polarised): 29 s on 16 vCPUs (AMD EPYC).", "r²SCAN+U single point with independent-particle optics (12 atoms, 256 k-points, 1 k-point for the optics, 29 empty bands, spin-polarised): 15 s on 16 vCPUs (AMD EPYC).", "Together these used 18 vCPU-minutes."]}}